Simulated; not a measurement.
{"series": "H beside Al on the Ga site of amorphous InGa₃Zn₂O₈ in a stack of amorphous HfO₂ on amorphous InGa₃Zn₂O₈, by its depth at interface 1, amorphous InGa₃Zn₂O₈ under amorphous HfO₂", "what_changes": "its depth, and with it the local bonds and strain, which differ from site to site", "about": "These values are gathered from the members' own records, and the series may have further members that aren't given here. A pair of members is compared in the methods that have both. The methods disagree on it if two put it in opposite orders, each by more than any stated margin, and it's otherwise too close to tell if one is within that margin. Signs are counted likewise. A percentage is null where the mean size is within the margin. Agreement between methods doesn't show that they're right.", "quantities": [{"quantity": "the binding energy against the free atoms or radicals, in eV, with the Fermi level at mid-gap in amorphous InGa₃Zn₂O₈", "methods_and_checks": ["Plane-wave PAW DFT, with waves that fade out about a cutoff of 510 eV and end at 561, the one k-point (¼, ¼, ¼) and 0.01 eV of Gaussian smearing. The meta-GGA r²SCAN and the screened hybrid HSE06 each relaxed all the atoms, at a fixed lattice. The learned potential PET-MAD proposed the forms. Each defect is in its lowest held charge, and a group such as OH is whole unless a note says otherwise. A layer's band edges are calculated apart, in the same functional on a k-mesh, and lined up by the potential at its inner atoms. They are the bulk material's, and lack a thin layer's confinement, though a monolayer's are those of the lone sheet. A crystal's have r²SCAN's shift from spin–orbit coupling, which nothing else has, and a glass's lie in the tails of its bands. Against 10 measured activation energies of H₂'s reaction with dangling bonds and of the H's loss, with zero-point terms, HSE06 was 0.35 eV off on average (16% of their size). That missed our marks, but beat predicting no change between like cases. The others' mean misses were: HISS 0.36 eV (17%), r²SCAN 0.39 eV (18%). At the Si and Ge of a channel, its barriers counted from H₂ in the gas were on average 0.33 eV too low (21%), and its energies to free an H atom 0.48 eV too high (18%). Some of the measured barriers count from H₂ dissolved in the oxide, which could move that first error by 0.1 eV (6%) either way. Those are all in Si, SiGe, SiC or SiO₂, and no other material's, passivant's or step's energy was checked. r²SCAN's anharmonic X–H stretches were on average 2.6% from 12 measured ones, some of them on free surfaces. That failed our check, as it did no better between like cases than predicting no change. Against 10 measured levels of dangling bonds at Si and SiC under SiO₂, HSE06 was 0.58 eV off on average (28% of the gap). That failed our check, as it did no better between like cases than predicting no change. On Si its +1/0 levels were on average 0.31 eV too low (28%), and its 0/−1 levels 0.13 eV too high (12%). On SiC those of a C adatom over a second-layer C, which may not be the measured centre, were 2.01 eV too high (62%). Against 46 measured levels of main-group defects in bulk crystals, placed in the middle of such stacks' channels, HSE06 gave a value for 43, and was 0.13 eV off on average (7% of the gap). That missed our marks, but beat predicting no change between like cases. Against 24 measured levels of transition metals placed likewise, HSE06 was 0.18 eV off on average (13% of the gap). That passed our check. Against 9 measured levels in insulators, which are less surely assigned, HSE06 gave a value for 7, and was 0.54 eV off on average (8% of the insulator's calculated gap), mostly too low. That missed our marks, but beat predicting no change between like cases. Against 36 measured valence offsets at insulators, HSE06 was 0.73 eV off on average (36% of their size), mostly too low. That missed our marks, but beat predicting no change between like cases. HSE06's isotropic hyperfine couplings were a median of 22% from 9 measured ones. That missed our marks, but beat predicting no change between like cases."], "members": [{"member": "at a depth of 1.1 Å (Ga15, which was bonded to five O)", "note": "At mid-gap HSE06 has the charge 0 when bare, and +1 with the passivant.", "HSE06": 4.42, "HISS": 4.57, "r²SCAN": 4.1}, {"member": "at a depth of 3.0 Å (Ga12, which was bonded to four O)", "note": "At mid-gap HSE06 has the charge 0 when bare, and +1 with the passivant.", "HSE06": 4.43, "HISS": 4.59, "r²SCAN": 4.14}], "agreement": {"margin": 0.05, "all methods": {"on_each_member's_sign": {"agree": 2, "disagree": 0}, "on_each_pair's_order": {"agree": 0, "disagree": 0, "too_close_to_tell": 1}}, "HISS against HSE06": {"on_each_member's_sign": {"agree": 2, "disagree": 0}, "on_each_pair's_order": {"agree": 0, "disagree": 0, "too_close_to_tell": 1}, "mean_difference": 0.155, "mean_absolute_difference_as_percent_of_the_mean_size": 3.5, "mean_absolute_difference_in_changes_between_members_as_percent_of_their_mean_size": null}, "r²SCAN against HSE06": {"on_each_member's_sign": {"agree": 2, "disagree": 0}, "on_each_pair's_order": {"agree": 0, "disagree": 0, "too_close_to_tell": 1}, "mean_difference": -0.305, "mean_absolute_difference_as_percent_of_the_mean_size": 6.9, "mean_absolute_difference_in_changes_between_members_as_percent_of_their_mean_size": null}}}, {"quantity": "the energy that passivation takes up, in eV, with atoms exchanged with their elements and the Fermi level at mid-gap in amorphous InGa₃Zn₂O₈", "methods_and_checks": ["Plane-wave PAW DFT, with waves that fade out about a cutoff of 510 eV and end at 561, the one k-point (¼, ¼, ¼) and 0.01 eV of Gaussian smearing. The meta-GGA r²SCAN and the screened hybrid HSE06 each relaxed all the atoms, at a fixed lattice. The learned potential PET-MAD proposed the forms. Each defect is in its lowest held charge, and a group such as OH is whole unless a note says otherwise. A layer's band edges are calculated apart, in the same functional on a k-mesh, and lined up by the potential at its inner atoms. They are the bulk material's, and lack a thin layer's confinement, though a monolayer's are those of the lone sheet. A crystal's have r²SCAN's shift from spin–orbit coupling, which nothing else has, and a glass's lie in the tails of its bands. Against 10 measured activation energies of H₂'s reaction with dangling bonds and of the H's loss, with zero-point terms, HSE06 was 0.35 eV off on average (16% of their size). That missed our marks, but beat predicting no change between like cases. The others' mean misses were: HISS 0.36 eV (17%), r²SCAN 0.39 eV (18%). At the Si and Ge of a channel, its barriers counted from H₂ in the gas were on average 0.33 eV too low (21%), and its energies to free an H atom 0.48 eV too high (18%). Some of the measured barriers count from H₂ dissolved in the oxide, which could move that first error by 0.1 eV (6%) either way. Those are all in Si, SiGe, SiC or SiO₂, and no other material's, passivant's or step's energy was checked. r²SCAN's anharmonic X–H stretches were on average 2.6% from 12 measured ones, some of them on free surfaces. That failed our check, as it did no better between like cases than predicting no change. Against 10 measured levels of dangling bonds at Si and SiC under SiO₂, HSE06 was 0.58 eV off on average (28% of the gap). That failed our check, as it did no better between like cases than predicting no change. On Si its +1/0 levels were on average 0.31 eV too low (28%), and its 0/−1 levels 0.13 eV too high (12%). On SiC those of a C adatom over a second-layer C, which may not be the measured centre, were 2.01 eV too high (62%). Against 46 measured levels of main-group defects in bulk crystals, placed in the middle of such stacks' channels, HSE06 gave a value for 43, and was 0.13 eV off on average (7% of the gap). That missed our marks, but beat predicting no change between like cases. Against 24 measured levels of transition metals placed likewise, HSE06 was 0.18 eV off on average (13% of the gap). That passed our check. Against 9 measured levels in insulators, which are less surely assigned, HSE06 gave a value for 7, and was 0.54 eV off on average (8% of the insulator's calculated gap), mostly too low. That missed our marks, but beat predicting no change between like cases. Against 36 measured valence offsets at insulators, HSE06 was 0.73 eV off on average (36% of their size), mostly too low. That missed our marks, but beat predicting no change between like cases. HSE06's isotropic hyperfine couplings were a median of 22% from 9 measured ones. That missed our marks, but beat predicting no change between like cases."], "members": [{"member": "at a depth of 1.1 Å (Ga15, which was bonded to five O)", "note": "At mid-gap HSE06 has the charge 0 when bare, and +1 with the passivant.", "HSE06": -2.16, "HISS": -2.3, "r²SCAN": -1.77}, {"member": "at a depth of 3.0 Å (Ga12, which was bonded to four O)", "note": "At mid-gap HSE06 has the charge 0 when bare, and +1 with the passivant.", "HSE06": -2.16, "HISS": -2.33, "r²SCAN": -1.8}], "agreement": {"margin": 0.05, "all methods": {"on_each_member's_sign": {"agree": 2, "disagree": 0}, "on_each_pair's_order": {"agree": 0, "disagree": 0, "too_close_to_tell": 1}}, "HISS against HSE06": {"on_each_member's_sign": {"agree": 2, "disagree": 0}, "on_each_pair's_order": {"agree": 0, "disagree": 0, "too_close_to_tell": 1}, "mean_difference": -0.155, "mean_absolute_difference_as_percent_of_the_mean_size": 7.2, "mean_absolute_difference_in_changes_between_members_as_percent_of_their_mean_size": null}, "r²SCAN against HSE06": {"on_each_member's_sign": {"agree": 2, "disagree": 0}, "on_each_pair's_order": {"agree": 0, "disagree": 0, "too_close_to_tell": 1}, "mean_difference": 0.375, "mean_absolute_difference_as_percent_of_the_mean_size": 17.4, "mean_absolute_difference_in_changes_between_members_as_percent_of_their_mean_size": null}}}]}